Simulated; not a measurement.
{"formula": "Mn5Co", "space_group": "P4/mmm", "property": "magnetic ground state among collinear orders", "method": {"name": "r²SCAN", "program": "dft", "known_error": "On metals of V to Ni other than oxides and halides in our tests, it told rightly whether a magnet has a net moment or is an antiferromagnet in 82 of 96, made strong magnets' net moments 14% too large on average, and gave moments to 13 of 22 that have no magnetic order. Its competing phases and elements may have used any of our builds. Put on one zero, their energies agreed within 0.13 meV per atom in nine of ten, but about one magnetic run in fifty ended in another state."}, "notes": ["The moments are spins alone, and a site's is that within a sphere whose radius is about 0.4 of its atom's shortest bond.", "A label such as Mn1 counts that element's sites, in the structure's order.", "The polarisation is averaged over about 0.1 eV.", "Moments that are too large can reverse the polarisation's sign, as they do in iron.", "r²SCAN puts the magnetic metals Cr, Fe and Co too low in energy beside many of their compounds, so one that has been made can seem unstable, most of all where that element is among its competing phases.", "In our tests r²SCAN made most magnetic metals' net moments too large, a few by over half. A weak moment can be several times too large, and even a large one may not be real.", "r²SCAN's large moments on Mn made several metals' volumes over 5% too large in our tests."], "caution": "Some of these results are doubtful; see the notes after them.", "values": {"magnetic_order": "ferrimagnetic", "kind_of_order_is_decided_in_this_method": true, "net_moment_μB_per_formula_unit": 4.66, "magnetisation_T": 0.66, "site_moments_μB": {"Mn1": 3.84, "Mn2": 3.38, "Mn3": -3.74, "Co": 1.73}, "spin_polarisation_at_fermi_level_percent": 2, "list_of_orders": [{"order": "the ground state's order (spins opposed in none of the Co–Mn2 pairs at 2.50 Å, all of the Mn2–Mn3 pairs at 2.61 Å and all of the Mn1–Mn3 pairs at 2.73 Å)", "energy_meV_per_magnetic_atom": -282}, {"order": "spins opposed in none of the Co–Mn2 pairs at 2.50 Å, all of the Mn2–Mn3 pairs at 2.61 Å and none of the Mn1–Mn3 pairs at 2.73 Å", "energy_meV_per_magnetic_atom": -210}, {"order": "spins opposed in half of the Co–Mn2 pairs at 2.50 Å, all of the Mn2–Mn3 pairs at 2.61 Å and half of the Mn1–Mn3 pairs at 2.73 Å", "energy_meV_per_magnetic_atom": -138}, {"order": "parallel spins", "energy_meV_per_magnetic_atom": 0}]}, "structure": {"cell": {"a": 2.948, "c": 9.433}, "sites": [["Mn", "1a", 0, 0, 0], ["Mn", "2g", 0, 0, 0.353], ["Mn", "2h", 0.5, 0.5, 0.1869], ["Co", "1d", 0.5, 0.5, 0.5]], "relaxed_in": "r²SCAN", "starting_structure": "a calculated one from the Alexandria database"}, "ground_state": {"method": "r²SCAN", "program": "dft", "energy_above_hull_meV_per_atom": 12}, "notes_on_the_results": {"notes": ["By their coarse meshes of k-points, the list's energies can be several meV off.", "The crystal's relaxation moved far from the starting structure.", "Spins are parallel out to 2.50 Å, and opposed in all of the Mn2–Mn3 pairs at 2.61 Å and in all of the Mn1–Mn3 pairs at 2.73 Å.", "This is the lowest state found from 52 collinear starts. The list's distances and energies, per Mn or Co atom, are from rougher runs with fewer k-points, on one structure close to the final one. With the two compared states relaxed and with the full k-points, this state lies 158 meV per Mn or Co atom below the state that parallel spins led to. Some spins of a parallel start turned over by themselves, so there is no relaxed parallel state to compare with. The list leaves out further states, from −108 up."]}}